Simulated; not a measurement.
{"series": "A free film of TiO2, 6 layers of cations thick, with 4 in each, at its crystal's own lattice, doped with 1 × (2 La for Ti and 1 O vacancy) in the cell", "what_changes": "the phase and its face", "about": "These values are gathered from the members' own records, and the series may have further members that aren't given here. A pair of members is compared in the methods that have both. The methods disagree on it if two put it in opposite orders, each by more than any stated margin, and it's otherwise too close to tell if one is within that margin. Signs are counted likewise. A percentage is null where the mean size is within the margin. Agreement between methods doesn't show that they're right.", "quantities": [{"quantity": "the segregation energy from the middle to the top layer, in eV for each atom of the first-named dopant", "methods_and_checks": ["Single points, in VASP unless another code is named, on r²SCAN+rVV10 structures that the learned potential PET-MAD searched, at 0 K with static nuclei. One-shot HSE06 is HSE06's energy and levels on r²SCAN+rVV10's orbitals, without self-consistency. Each member is in the lowest form that was found to keep its phase and its dopants' depth, and their sites in those needn't be alike. r²SCAN+rVV10's segregation energies, against 4 estimated from annealed surfaces (Y in ZrO2 and Al2O3, Ca in MgO and Mg in Al2O3): 143% off on average (our mark is 50%), and 3 are too large in size; 4 of 4 have the right sign. This missed our marks. Their trends across dopants, and the solution energies, are unchecked. A search with twice the effort, from another seed, found a lower form, by over 0.05 eV a cell, in 3 of 35 of the dopants' depths that keep their phase. The largest gain was 1.05 eV a cell, or 70% of their mean solution energy."], "members": [{"member": "anatase (I4₁/amd), (101)", "note": "Its record lists doubts.", "r²SCAN+rVV10": -0.262, "r²SCAN": -0.121, "PBEsol": -0.125, "LDA": -0.395, "one-shot HSE06": 0.013}, {"member": "rutile (P4₂/mnm), (110)", "note": "Its record lists doubts. With the dopants in the middle, the film is 1.3 Å thicker than undoped, so the values that count from there include that swelling, and needn't hold for dilute dopants.", "r²SCAN+rVV10": -0.47, "r²SCAN": -0.304, "PBEsol": -0.254, "LDA": -0.44, "one-shot HSE06": -0.215}], "agreement": {"margin": 0.03, "all methods": {"on_each_member's_sign": {"agree": 1, "disagree": 0, "too_close_to_tell": 1}, "on_each_pair's_order": {"agree": 1, "disagree": 0}}, "r²SCAN against r²SCAN+rVV10": {"on_each_member's_sign": {"agree": 2, "disagree": 0}, "on_each_pair's_order": {"agree": 1, "disagree": 0}, "mean_difference": 0.153, "mean_absolute_difference_as_percent_of_the_mean_size": 41.9, "mean_absolute_difference_in_changes_between_members_as_percent_of_their_mean_size": 12.0}, "PBEsol against r²SCAN+rVV10": {"on_each_member's_sign": {"agree": 2, "disagree": 0}, "on_each_pair's_order": {"agree": 1, "disagree": 0}, "mean_difference": 0.176, "mean_absolute_difference_as_percent_of_the_mean_size": 48.2, "mean_absolute_difference_in_changes_between_members_as_percent_of_their_mean_size": 38.0}, "LDA against r²SCAN+rVV10": {"on_each_member's_sign": {"agree": 2, "disagree": 0}, "on_each_pair's_order": {"agree": 1, "disagree": 0}, "mean_difference": -0.0515, "mean_absolute_difference_as_percent_of_the_mean_size": 22.3, "mean_absolute_difference_in_changes_between_members_as_percent_of_their_mean_size": 78.4}, "one-shot HSE06 against r²SCAN+rVV10": {"on_each_member's_sign": {"agree": 1, "disagree": 0, "too_close_to_tell": 1}, "on_each_pair's_order": {"agree": 1, "disagree": 0}, "mean_difference": 0.265, "mean_absolute_difference_as_percent_of_the_mean_size": 72.4, "mean_absolute_difference_in_changes_between_members_as_percent_of_their_mean_size": 9.6}}}, {"quantity": "the segregation energy from the middle to the second layer, in eV for each atom of the first-named dopant", "methods_and_checks": ["Single points, in VASP unless another code is named, on r²SCAN+rVV10 structures that the learned potential PET-MAD searched, at 0 K with static nuclei. One-shot HSE06 is HSE06's energy and levels on r²SCAN+rVV10's orbitals, without self-consistency. Each member is in the lowest form that was found to keep its phase and its dopants' depth, and their sites in those needn't be alike. r²SCAN+rVV10's segregation energies, against 4 estimated from annealed surfaces (Y in ZrO2 and Al2O3, Ca in MgO and Mg in Al2O3): 143% off on average (our mark is 50%), and 3 are too large in size; 4 of 4 have the right sign. This missed our marks. Their trends across dopants, and the solution energies, are unchecked. A search with twice the effort, from another seed, found a lower form, by over 0.05 eV a cell, in 3 of 35 of the dopants' depths that keep their phase. The largest gain was 1.05 eV a cell, or 70% of their mean solution energy."], "members": [{"member": "anatase (I4₁/amd), (101)", "note": "Its record lists doubts.", "r²SCAN+rVV10": -0.075, "r²SCAN": -0.011, "PBEsol": -0.048, "LDA": -0.151, "one-shot HSE06": 0.045}, {"member": "rutile (P4₂/mnm), (110)", "note": "Its record lists doubts. With the dopants in the middle, the film is 1.3 Å thicker than undoped, so the values that count from there include that swelling, and needn't hold for dilute dopants.", "r²SCAN+rVV10": -0.159, "r²SCAN": -0.092, "PBEsol": -0.083, "LDA": -0.144, "one-shot HSE06": -0.047}], "agreement": {"margin": 0.03, "all methods": {"on_each_member's_sign": {"agree": 1, "disagree": 1}, "on_each_pair's_order": {"agree": 0, "disagree": 0, "too_close_to_tell": 1}}, "r²SCAN against r²SCAN+rVV10": {"on_each_member's_sign": {"agree": 1, "disagree": 0, "too_close_to_tell": 1}, "on_each_pair's_order": {"agree": 1, "disagree": 0}, "mean_difference": 0.0655, "mean_absolute_difference_as_percent_of_the_mean_size": 56.0, "mean_absolute_difference_in_changes_between_members_as_percent_of_their_mean_size": 3.6}, "PBEsol against r²SCAN+rVV10": {"on_each_member's_sign": {"agree": 2, "disagree": 0}, "on_each_pair's_order": {"agree": 1, "disagree": 0}, "mean_difference": 0.0515, "mean_absolute_difference_as_percent_of_the_mean_size": 44.0, "mean_absolute_difference_in_changes_between_members_as_percent_of_their_mean_size": 58.3}, "LDA against r²SCAN+rVV10": {"on_each_member's_sign": {"agree": 2, "disagree": 0}, "on_each_pair's_order": {"agree": 0, "disagree": 0, "too_close_to_tell": 1}, "mean_difference": -0.0305, "mean_absolute_difference_as_percent_of_the_mean_size": 38.9, "mean_absolute_difference_in_changes_between_members_as_percent_of_their_mean_size": 108.3}, "one-shot HSE06 against r²SCAN+rVV10": {"on_each_member's_sign": {"agree": 1, "disagree": 1}, "on_each_pair's_order": {"agree": 1, "disagree": 0}, "mean_difference": 0.116, "mean_absolute_difference_as_percent_of_the_mean_size": 99.1, "mean_absolute_difference_in_changes_between_members_as_percent_of_their_mean_size": 9.5}}}, {"quantity": "the segregation energy from the second to the top layer, in eV for each atom of the first-named dopant", "methods_and_checks": ["Single points, in VASP unless another code is named, on r²SCAN+rVV10 structures that the learned potential PET-MAD searched, at 0 K with static nuclei. One-shot HSE06 is HSE06's energy and levels on r²SCAN+rVV10's orbitals, without self-consistency. Each member is in the lowest form that was found to keep its phase and its dopants' depth, and their sites in those needn't be alike. r²SCAN+rVV10's segregation energies, against 4 estimated from annealed surfaces (Y in ZrO2 and Al2O3, Ca in MgO and Mg in Al2O3): 143% off on average (our mark is 50%), and 3 are too large in size; 4 of 4 have the right sign. This missed our marks. Their trends across dopants, and the solution energies, are unchecked. A search with twice the effort, from another seed, found a lower form, by over 0.05 eV a cell, in 3 of 35 of the dopants' depths that keep their phase. The largest gain was 1.05 eV a cell, or 70% of their mean solution energy."], "members": [{"member": "anatase (I4₁/amd), (101)", "note": "Its record lists doubts.", "r²SCAN+rVV10": -0.187, "r²SCAN": -0.11, "PBEsol": -0.077, "LDA": -0.243, "one-shot HSE06": -0.032}, {"member": "rutile (P4₂/mnm), (110)", "note": "Its record lists doubts. With the dopants in the middle, the film is 1.3 Å thicker than undoped, so the values that count from there include that swelling, and needn't hold for dilute dopants.", "r²SCAN+rVV10": -0.311, "r²SCAN": -0.212, "PBEsol": -0.171, "LDA": -0.296, "one-shot HSE06": -0.168}], "agreement": {"margin": 0.03, "all methods": {"on_each_member's_sign": {"agree": 2, "disagree": 0}, "on_each_pair's_order": {"agree": 1, "disagree": 0}}, "r²SCAN against r²SCAN+rVV10": {"on_each_member's_sign": {"agree": 2, "disagree": 0}, "on_each_pair's_order": {"agree": 1, "disagree": 0}, "mean_difference": 0.088, "mean_absolute_difference_as_percent_of_the_mean_size": 35.3, "mean_absolute_difference_in_changes_between_members_as_percent_of_their_mean_size": 17.7}, "PBEsol against r²SCAN+rVV10": {"on_each_member's_sign": {"agree": 2, "disagree": 0}, "on_each_pair's_order": {"agree": 1, "disagree": 0}, "mean_difference": 0.125, "mean_absolute_difference_as_percent_of_the_mean_size": 50.2, "mean_absolute_difference_in_changes_between_members_as_percent_of_their_mean_size": 24.2}, "LDA against r²SCAN+rVV10": {"on_each_member's_sign": {"agree": 2, "disagree": 0}, "on_each_pair's_order": {"agree": 1, "disagree": 0}, "mean_difference": -0.0205, "mean_absolute_difference_as_percent_of_the_mean_size": 14.3, "mean_absolute_difference_in_changes_between_members_as_percent_of_their_mean_size": 57.3}, "one-shot HSE06 against r²SCAN+rVV10": {"on_each_member's_sign": {"agree": 2, "disagree": 0}, "on_each_pair's_order": {"agree": 1, "disagree": 0}, "mean_difference": 0.149, "mean_absolute_difference_as_percent_of_the_mean_size": 59.8, "mean_absolute_difference_in_changes_between_members_as_percent_of_their_mean_size": 9.7}}}, {"quantity": "the solution energy in the middle, against the dopants' and the host's own compounds, in eV for each atom of the first-named dopant", "methods_and_checks": ["Single points, in VASP unless another code is named, on r²SCAN+rVV10 structures that the learned potential PET-MAD searched, at 0 K with static nuclei. One-shot HSE06 is HSE06's energy and levels on r²SCAN+rVV10's orbitals, without self-consistency. Each member is in the lowest form that was found to keep its phase and its dopants' depth, and their sites in those needn't be alike. r²SCAN+rVV10's segregation energies, against 4 estimated from annealed surfaces (Y in ZrO2 and Al2O3, Ca in MgO and Mg in Al2O3): 143% off on average (our mark is 50%), and 3 are too large in size; 4 of 4 have the right sign. This missed our marks. Their trends across dopants, and the solution energies, are unchecked. A search with twice the effort, from another seed, found a lower form, by over 0.05 eV a cell, in 3 of 35 of the dopants' depths that keep their phase. The largest gain was 1.05 eV a cell, or 70% of their mean solution energy."], "members": [{"member": "anatase (I4₁/amd), (101)", "note": "Its record lists doubts.", "r²SCAN+rVV10": 0.514, "r²SCAN": 0.443, "PBEsol": 0.538, "LDA": 0.762, "one-shot HSE06": 0.443}, {"member": "rutile (P4₂/mnm), (110)", "note": "Its record lists doubts. With the dopants in the middle, the film is 1.3 Å thicker than undoped, so the values that count from there include that swelling, and needn't hold for dilute dopants.", "r²SCAN+rVV10": 0.715, "r²SCAN": 0.543, "PBEsol": 0.443, "LDA": 0.628, "one-shot HSE06": 0.373}], "agreement": {"margin": 0.03, "all methods": {"on_each_member's_sign": {"agree": 2, "disagree": 0}, "on_each_pair's_order": {"agree": 0, "disagree": 1}}, "r²SCAN against r²SCAN+rVV10": {"on_each_member's_sign": {"agree": 2, "disagree": 0}, "on_each_pair's_order": {"agree": 1, "disagree": 0}, "mean_difference": -0.121, "mean_absolute_difference_as_percent_of_the_mean_size": 19.8, "mean_absolute_difference_in_changes_between_members_as_percent_of_their_mean_size": 50.2}, "PBEsol against r²SCAN+rVV10": {"on_each_member's_sign": {"agree": 2, "disagree": 0}, "on_each_pair's_order": {"agree": 0, "disagree": 1}, "mean_difference": -0.124, "mean_absolute_difference_as_percent_of_the_mean_size": 24.1, "mean_absolute_difference_in_changes_between_members_as_percent_of_their_mean_size": 147.3}, "LDA against r²SCAN+rVV10": {"on_each_member's_sign": {"agree": 2, "disagree": 0}, "on_each_pair's_order": {"agree": 0, "disagree": 1}, "mean_difference": 0.0805, "mean_absolute_difference_as_percent_of_the_mean_size": 27.3, "mean_absolute_difference_in_changes_between_members_as_percent_of_their_mean_size": 166.7}, "one-shot HSE06 against r²SCAN+rVV10": {"on_each_member's_sign": {"agree": 2, "disagree": 0}, "on_each_pair's_order": {"agree": 0, "disagree": 1}, "mean_difference": -0.206, "mean_absolute_difference_as_percent_of_the_mean_size": 33.6, "mean_absolute_difference_in_changes_between_members_as_percent_of_their_mean_size": 134.8}}}, {"quantity": "the solution energy in the top layer, against the dopants' and the host's own compounds, in eV for each atom of the first-named dopant", "methods_and_checks": ["Single points, in VASP unless another code is named, on r²SCAN+rVV10 structures that the learned potential PET-MAD searched, at 0 K with static nuclei. One-shot HSE06 is HSE06's energy and levels on r²SCAN+rVV10's orbitals, without self-consistency. Each member is in the lowest form that was found to keep its phase and its dopants' depth, and their sites in those needn't be alike. r²SCAN+rVV10's segregation energies, against 4 estimated from annealed surfaces (Y in ZrO2 and Al2O3, Ca in MgO and Mg in Al2O3): 143% off on average (our mark is 50%), and 3 are too large in size; 4 of 4 have the right sign. This missed our marks. Their trends across dopants, and the solution energies, are unchecked. A search with twice the effort, from another seed, found a lower form, by over 0.05 eV a cell, in 3 of 35 of the dopants' depths that keep their phase. The largest gain was 1.05 eV a cell, or 70% of their mean solution energy."], "members": [{"member": "anatase (I4₁/amd), (101)", "note": "Its record lists doubts.", "r²SCAN+rVV10": 0.252, "r²SCAN": 0.322, "PBEsol": 0.414, "LDA": 0.368, "one-shot HSE06": 0.456}, {"member": "rutile (P4₂/mnm), (110)", "note": "Its record lists doubts. With the dopants in the middle, the film is 1.3 Å thicker than undoped, so the values that count from there include that swelling, and needn't hold for dilute dopants.", "r²SCAN+rVV10": 0.245, "r²SCAN": 0.239, "PBEsol": 0.189, "LDA": 0.189, "one-shot HSE06": 0.157}], "agreement": {"margin": 0.03, "all methods": {"on_each_member's_sign": {"agree": 2, "disagree": 0}, "on_each_pair's_order": {"agree": 0, "disagree": 0, "too_close_to_tell": 1}}, "r²SCAN against r²SCAN+rVV10": {"on_each_member's_sign": {"agree": 2, "disagree": 0}, "on_each_pair's_order": {"agree": 0, "disagree": 0, "too_close_to_tell": 1}, "mean_difference": 0.032, "mean_absolute_difference_as_percent_of_the_mean_size": 15.3, "mean_absolute_difference_in_changes_between_members_as_percent_of_their_mean_size": null}, "PBEsol against r²SCAN+rVV10": {"on_each_member's_sign": {"agree": 2, "disagree": 0}, "on_each_pair's_order": {"agree": 0, "disagree": 0, "too_close_to_tell": 1}, "mean_difference": 0.053, "mean_absolute_difference_as_percent_of_the_mean_size": 43.9, "mean_absolute_difference_in_changes_between_members_as_percent_of_their_mean_size": null}, "LDA against r²SCAN+rVV10": {"on_each_member's_sign": {"agree": 2, "disagree": 0}, "on_each_pair's_order": {"agree": 0, "disagree": 0, "too_close_to_tell": 1}, "mean_difference": 0.03, "mean_absolute_difference_as_percent_of_the_mean_size": 34.6, "mean_absolute_difference_in_changes_between_members_as_percent_of_their_mean_size": null}, "one-shot HSE06 against r²SCAN+rVV10": {"on_each_member's_sign": {"agree": 2, "disagree": 0}, "on_each_pair's_order": {"agree": 0, "disagree": 0, "too_close_to_tell": 1}, "mean_difference": 0.058, "mean_absolute_difference_as_percent_of_the_mean_size": 58.8, "mean_absolute_difference_in_changes_between_members_as_percent_of_their_mean_size": null}}}, {"quantity": "the change in the top's vacuum level over the bottom's, with the dopants in the top layer, in eV", "methods_and_checks": ["Single points, in VASP unless another code is named, on r²SCAN+rVV10 structures that the learned potential PET-MAD searched, at 0 K with static nuclei. One-shot HSE06 is HSE06's energy and levels on r²SCAN+rVV10's orbitals, without self-consistency. Each member is in the lowest form that was found to keep its phase and its dopants' depth, and their sites in those needn't be alike. It hasn't been checked against measurements. A search with twice the effort, from another seed, found a lower form, by over 0.05 eV a cell, in 3 of 35 of the dopants' depths that keep their phase. The largest gain was 1.05 eV a cell, or 70% of their mean solution energy. A doped film often has several nearly tied forms, and which is lowest can change the vacuum's step by 1 eV, or as much as its whole size."], "members": [{"member": "anatase (I4₁/amd), (101)", "note": "Its record lists doubts.", "r²SCAN+rVV10": -1.04, "r²SCAN": -1.05, "PBEsol": -1.03, "LDA": -1.05}, {"member": "rutile (P4₂/mnm), (110)", "note": "Its record lists doubts. With the dopants in the middle, the film is 1.3 Å thicker than undoped, so the values that count from there include that swelling, and needn't hold for dilute dopants.", "r²SCAN+rVV10": -0.23, "r²SCAN": -0.23, "PBEsol": -0.24, "LDA": -0.25}], "agreement": {"margin": 0.05, "all methods": {"on_each_member's_sign": {"agree": 2, "disagree": 0}, "on_each_pair's_order": {"agree": 1, "disagree": 0}}, "r²SCAN against r²SCAN+rVV10": {"on_each_member's_sign": {"agree": 2, "disagree": 0}, "on_each_pair's_order": {"agree": 1, "disagree": 0}, "mean_difference": -0.005, "mean_absolute_difference_as_percent_of_the_mean_size": 0.8, "mean_absolute_difference_in_changes_between_members_as_percent_of_their_mean_size": 1.2}, "PBEsol against r²SCAN+rVV10": {"on_each_member's_sign": {"agree": 2, "disagree": 0}, "on_each_pair's_order": {"agree": 1, "disagree": 0}, "mean_difference": 0.0, "mean_absolute_difference_as_percent_of_the_mean_size": 1.6, "mean_absolute_difference_in_changes_between_members_as_percent_of_their_mean_size": 2.5}, "LDA against r²SCAN+rVV10": {"on_each_member's_sign": {"agree": 2, "disagree": 0}, "on_each_pair's_order": {"agree": 1, "disagree": 0}, "mean_difference": -0.015, "mean_absolute_difference_as_percent_of_the_mean_size": 2.4, "mean_absolute_difference_in_changes_between_members_as_percent_of_their_mean_size": 1.2}}}]}